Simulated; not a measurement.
{"formula": "La2CoScO6", "space_group": "Fm-3m", "property": "effective masses", "method": {"name": "r²SCAN+U without spin–orbit coupling or phonons, as the bare bands' conductivity masses, averaged over each edge's carriers at 300 K", "program": "The DFT code and BoltzTraP2 26.3.1"}, "notes": ["The distance to the next band is the least at one k-point, among the states within 0.1 eV of the edge.", "The remaining notes are on the crystal's structure and ground state.", "In a compound of low-spin Fe, Co or Ni without moments, the gap in r²SCAN+U can be too wide as well as too narrow."], "caution": "Some of these results are doubtful; see the notes after them.", "values": {"electron_mass_mₑ": 0.98, "electron_density_of_states_mass_mₑ": 1.5, "effective_density_of_conduction_states_at_300_K_per_cm3": 4.7e+19, "conduction_bottom_at": "Γ", "distance_to_the_next_conduction_band_eV": 0.0, "hole_mass_mₑ": 5.0, "hole_density_of_states_mass_mₑ": 17, "effective_density_of_valence_states_at_300_K_per_cm3": 1.7e+21, "valence_top_at": "X", "distance_to_the_next_valence_band_eV": 0.0}, "structure": {"cell": {"a": 7.802}, "sites": [["La", "8c", 0.25, 0.25, 0.25], ["Co", "4a", 0, 0, 0], ["Sc", "4b", 0.5, 0.5, 0.5], ["O", "24e", 0.2408, 0, 0]], "relaxed_in": "r²SCAN+U (U = 2.3 eV on Co)", "starting_structure": "a calculated one from the Alexandria database"}, "ground_state": {"method": "r²SCAN+U", "program": "dft", "energy_above_hull_meV_per_atom": 44, "magnetic_order": "none"}, "notes_on_the_results": {"notes": ["Two bands meet at the conduction bottom, to within 5 meV.", "Two bands meet at the valence top, to within 5 meV.", "The remaining notes are on the crystal's structure and ground state.", "The crystal lies 44 meV per atom above another structure of this formula, one from our own calculations in space group P2_1/c."], "on_the_method": {"known_error": "We have no test on bands as narrow as its holes', whose masses depend strongly on the functional and the U, and whose real carriers often hop as small polarons."}}, "run_times": {"this_property": ["r²SCAN+U single point with band energies, 2 runs (10 atoms, 7×7×7 k-mesh): 9 s (bands at 22 k-points) and 16 s (bands at 129 k-points) on 4 vCPUs (AMD EPYC).", "r²SCAN+U single point with band energies, 3 runs (10 atoms, 7×7×7 k-mesh): from 9 s (bands at 243 k-points) to 14 s (bands at 320 k-points) on 16 vCPUs (AMD EPYC), summing to 35 s.", "BoltzTraP2, band interpolation and Boltzmann transport (10 atoms, 7 bands, 362 irreducible k-points): 9 s on 4 vCPUs (AMD EPYC).", "Together these used 12 vCPU-minutes."]}}